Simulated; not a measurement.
{"formula": "Y2CoRu3Si4", "space_group": "P-4m2", "property": "relaxed structure and formation energy", "method": {"name": "r²SCAN", "program": "dft", "known_error": "On alloys and other crystals with few anions or none in our tests, it missed measured formation enthalpies by 0.05 eV per atom and volumes by 1.5% on average. Its competing phases and elements may have used any of our builds. Put on one zero, their energies agreed within 0.13 meV per atom in nine of ten, but about one magnetic run in fifty ended in another state."}, "notes": ["A learned potential took the relaxation's first steps, and DFT finished it. No distortion of lower symmetry was looked for, except any that an order of spins or orbitals brings, so the crystal may be unstable against one.", "The hull is built from a list of measured and predicted phases of these elements, in the same method. Most of those were relaxed by a learned potential and then loosely by DFT, which in a few left the potential's cell as it was.", "In our tests the cohesive energies of 22 transition metals missed by 0.4 eV per atom on average, and a compound carries its elements' errors in proportion.", "The states at the Fermi level are averaged over about 0.1 eV.", "A label such as Ru1 counts that element's sites, in the structure's order.", "Our list of phases has no other structure of this formula, so none was compared.", "r²SCAN puts the magnetic metals Cr, Fe and Co too low in energy beside many of their compounds, so one that has been made can seem unstable, most of all where that element is among its competing phases. In our tests, the formation energies of CoSb, Co₂P, Zr₂Co, HfCo₂, FeGe, FeSi and Cr₃Si lay about 0.1 to 0.2 eV per atom above measured ones, but those of Pt's alloys with Cr or Fe (CrPt₃, FePt, FePt₃ and Fe₃Pt) lay about as far below."], "values": {"formation_energy_eV_per_atom": -0.903, "energy_above_hull_meV_per_atom": 14, "cohesive_energy_eV_per_atom": 5.96, "band_gap_eV": 0.0, "states_at_fermi_level_per_eV_per_atom": 0.44, "unenhanced_sommerfeld_coefficient_mJ_per_K2_per_mol_of_atoms": 1.03, "density_g_per_cm3": 6.74, "volume_Å3_per_atom": 16.06, "magnetic_order": "none", "dimensions_of_bonding": 3, "is_polar": false, "nearest_neighbours_Å": {"Co–Si": 2.34, "Ru–Si": 2.34, "Y–Co": 3.15}, "neighbours": {"Y": "2 Co at 3.15 Å, 6 Ru (2 at 3.15 and 4 at 3.17 Å) and 8 Si at 3.15 Å [2 more Si at 3.53 to 3.59 Å]", "Co": "4 Si at 2.34 Å, 4 Ru at 2.89 Å and 4 Y at 3.15 Å", "Ru1": "4 Si at 2.34 Å, 4 Co at 2.89 Å and 4 Y at 3.15 Å", "Ru2 and Ru3": "4 Si at 2.35 Å, 4 Ru at 2.89 Å and 4 Y at 3.17 Å", "Si1": "4 Ru at 2.35 Å, 1 Si at 2.52 Å and 4 Y at 3.15 Å [1 more Y at 3.59 Å]", "Si2": "2 Co at 2.34 Å, 2 Ru at 2.34 Å, 1 Si at 2.52 Å and 4 Y at 3.15 Å [1 more Y at 3.53 Å]"}, "lowest_mixture_of_other_formulas": [{"formula": "YRu2Si2", "space_group": "I4/mmm", "share_of_atoms": 0.75, "formation_energy_eV_per_atom": -0.97, "structure_is_from": "the Materials Project"}, {"formula": "YCo2Si2", "space_group": "I4/mmm", "share_of_atoms": 0.25, "formation_energy_eV_per_atom": -0.76, "structure_is_from": "the Materials Project"}], "energy_above_that_mixture_meV_per_atom": 14}, "structure": {"cell": {"a": 4.081, "c": 9.644}, "sites": [["Y", "2g", 0, 0.5, 0.2485], ["Co", "1a", 0, 0, 0], ["Ru", "1b", 0.5, 0.5, 0], ["Ru", "1c", 0.5, 0.5, 0.5], ["Ru", "1d", 0, 0, 0.5], ["Si", "2g", 0, 0.5, 0.6208], ["Si", "2g", 0, 0.5, 0.8822]], "relaxed_in": "r²SCAN", "before_relaxation": {"source": "a calculated one, made by putting other elements into a structure from the Materials Project or the Crystallography Open Database and relaxing it with the learned potential PET-OMat", "space_group": "P-4m2", "cell": {"a": 4.097, "c": 9.694}, "sites": [["Y", "2g", 0, 0.5, 0.2494], ["Co", "1a", 0, 0, 0], ["Ru", "1b", 0.5, 0.5, 0], ["Ru", "1c", 0.5, 0.5, 0.5], ["Ru", "1d", 0, 0, 0.5], ["Si", "2g", 0, 0.5, 0.6221], ["Si", "2g", 0, 0.5, 0.8813]]}}, "notes_on_the_results": {"notes": ["The formation energy is relative to hcp Y (ferromagnetic in r²SCAN, unlike the real metal; the moments lower that metal by about 40 meV per Y atom), ferromagnetic fcc Co (lower in r²SCAN than its usual form), hcp Ru and diamond Si.", "No lower state came from starting with parallel or opposed spins."]}, "run_times": {"relaxation_and_ground_state": ["r²SCAN single point, 10 runs: from 9 s (10 atoms, 200 k-points, light settings) to 48 s (20 atoms, 98 k-points, spin-polarised, light settings) on 4 vCPUs (AMD EPYC), summing to 3.5 min.", "r²SCAN single point (20 atoms, 128 k-points, spin-polarised, light settings): 23 s on 16 vCPUs (AMD EPYC).", "r²SCAN relaxation (10 atoms, 256 k-points, 6 steps): 15 s on 16 vCPUs (AMD EPYC).", "r²SCAN single point with band energies (10 atoms, 294 k-points, bands at 148 k-points): 12 s on 16 vCPUs (AMD EPYC).", "Together these used 27 vCPU-minutes."]}}